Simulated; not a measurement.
{"formula": "Ho5Au2Bi", "space_group": "I4/mcm", "property": "Mössbauer parameters", "of": {"nucleus": "197Au"}, "method": {"name": "r²SCAN", "program": "our DFT code", "known_error": "Those of linear gold(I) were 11 to 38% too small, and those of square-planar gold(III) up to 1.9 mm/s off, most of all where the measured one is near zero."}, "notes": ["Spin–orbit coupling is left out, which can move the gradients at and beside Au and Bi. In our tests it moved some heavy elements' by next to nothing, and Bi's in Bi₂Se₃ by over half.", "The line was fitted to shifts from −1.47 to +2.45 mm/s, so one outside that range may be further off.", "The remaining notes are on the crystal's structure and ground state.", "Ho is calculated as trivalent, with its 4f electrons held in the core, so their moment and levels are left out. Its PAW file is pslibrary's, regenerated with an added f projector that was set by agreement with VASP.", "The ground state's values with spin–orbit coupling are our DFT code's without it, plus the changes that VASP finds in r²SCAN, since our DFT code can't add it with our PAW files that hold 4f electrons in the core."], "structure": {"cell": {"a": 8.053, "c": 12.989}, "sites": [["Ho", "4c", 0, 0, 0], ["Ho", "16l", 0.1542, 0.6542, 0.1398], ["Au", "8h", 0.3618, 0.8618, 0], ["Bi", "4a", 0, 0, 0.25]], "relaxed_in": "r²SCAN", "starting_structure": "a calculated one from the Materials Project"}, "values": {"sites": {"Au": {"isomer_shift_mm_per_s": null, "quadrupole_splitting_mm_per_s": -2.07, "Vzz_1e21_V_per_m2": -18.3, "asymmetry": 0.62, "Vzz_axis": "at right angles to c"}}}, "ground_state": {"method": "r²SCAN", "program": "our DFT code", "energy_above_hull_meV_per_atom": null, "magnetic_order_without_4f_moments": "none"}, "notes_on_the_results": {"notes": ["The parameters are for atoms at rest. Velocities are for the γ ray of 77.3 keV. The splitting has the sign of eQVzz, for the ground level's tabulated quadrupole moment Q of +547 mb (Stone, IAEA, INDC(NDS)-0833, 2021).", "At Au the isomer shift comes out as +6.73 mm/s.", "By Löwdin's projections in our DFT code, Au's d orbitals hold 9.49 electrons, and dxy + dx²−y² − (dxz + dyz)/2 − dz² is +0.02, with z along the axis of Vzz. These counts move charge from anions to cations, so they compare only between sites with like neighbours, and to about 0.03 electron. A positive imbalance makes Vzz more positive, but uneven p orbitals, which aren't counted, often outweigh it.", "The isomer shift is against a source in Pt, from the density at the nucleus by a straight line that is fitted to the measured shifts of 12 sites. It misses those by nearly a fifth of their range, so the shift isn't given as a value. Any hyperfine field from the 4f moments of Ho is left out.", "The remaining notes are on the crystal's structure and ground state.", "We don't give the energy above the hull, which is in doubt."]}, "run_times": {"this_property": ["Our DFT code, r²SCAN single point with electric field gradients (16 atoms, 432 k-points): 2.2 min on 4 vCPUs (Intel Xeon).", "Our DFT code, r²SCAN single point with electric field gradients on a coarser k-mesh as a check (16 atoms, 6×6×6 k-mesh): 69 s on 4 vCPUs (Intel Xeon).", "Our DFT code, r²SCAN single point (16 atoms, 6×6×6 k-mesh): 59 s on 4 vCPUs (AMD EPYC).", "Together these used 17 vCPU-minutes."]}}